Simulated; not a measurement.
{"formula": "RbHgTe", "space_group": "Imm2", "property": "optical response and colour of a metal", "method": {"name": "r²SCAN+rVV10", "program": "dft", "known_error": "In our tests on 21 metals, its reflectance near 633 nm missed the measured one by 4 percentage points in the median, but by 19 to 28 in copper, TiN and AuAl₂, and in an earlier test by 38 in VN."}, "notes": ["The spectrum is that of independent particles, without local fields or spin–orbit coupling. The free electrons' damping isn't calculated, but taken as 0.1 eV. The transitions between bands are smeared by 0.1 eV, and their lifetimes, which would smooth peaks and dips, are left out.", "A reflectance is a flat surface's at normal incidence, and the colour is that of its mirror reflection in daylight. They and ε are means over polarisations. The film is free-standing and has that mean ε, and the sunlight is AM1.5G. The sphere is far smaller than the wavelength, and a value for a range is a mean over photon energy. The dip is the lowest clear local minimum from 390 to 750 nm, and its place is only rough."], "caution": "Some of these results are doubtful; see the notes after them.", "values": {"unscreened_plasma_energy_of_free_electrons_eV": null, "polarisation_of_plasmon_and_onset": "none, as they are those of the mean ε", "lowest_plasmon_eV": null, "interband_onset_eV": null, "reflectance_percent": {"450 nm": 29, "550 nm": 29, "633 nm": 30, "650 nm": 31}, "permittivity_at_633_nm": {"ε1": 6.1, "ε2": 5.5}, "dip_in_reflectance": {"wavelength_nm": 400, "reflectance_percent": 25}, "interband_ε2": {"0.5 eV": 8.0, "0.75 eV": 5.9, "1 eV": 5.4, "1.25 eV": 5.7, "1.5 eV": 7.0, "2 eV": 5.5, "3 eV": 5.9, "5 eV": 7.5}, "colour_CIELAB": {"L*": 60, "a*": 3, "b*": 1, "C*": 4}, "sunlight_absorbed_by_an_opaque_piece_percent": 70, "daylight_through_a_10_nm_film_percent": 55, "width_of_hyperbolic_range_eV": 0.0, "absorption_of_a_small_sphere_in_water_um2_per_um3": {"400 to 700 nm": 13, "700 to 1350 nm": 4.9}, "mean_interband_ε2_from_800_to_2500_nm": 6.1}, "structure": {"cell": {"a": 4.841, "b": 10.025, "c": 8.605}, "sites": [["Rb", "2a", 0, 0, 0], ["Rb", "2b", 0, 0.5, 0.12], ["Hg", "4d", 0, 0.1397, 0.3709], ["Te", "4d", 0, 0.2636, 0.6939]], "relaxed_in": "r²SCAN+rVV10", "starting_structure": "a calculated one from the Alexandria database"}, "ground_state": {"method": "r²SCAN+rVV10", "program": "dft", "energy_above_hull_meV_per_atom": 43, "magnetic_order": "none"}, "notes_on_the_results": {"notes": ["In this method it is a semimetal, whose few free carriers depend on how the Fermi level is smeared. Their plasma energy comes out about 0.6 eV (0.5 along a, 0.7 along b and 0.6 along c), which is too rough to count as a value, and the plasmon gets none either.", "Up to 8 eV, the mean ε₂ of the transitions between bands has local peaks of 8.6 at 1.6 eV, 7.7 at 2.8 eV and 9.5 at 4.2 eV. It is already over 1 at 0.3 eV, the lowest energy that is looked at, so no onset is given.", "At 633 nm, depending on the polarisation, it reflects 32% along a, 34% along b and 25% along c, a contrast of 9 points.", "Between 0.5 and 5 eV, a small sphere of it in water absorbs with its most prominent peak at 2.24 eV, where its cross-section for each volume is 14 μm² per μm³ and ε is 0.84 + 4.2i for the polarisation that absorbs most. By 5 eV that cross-section has risen further, to 56. The sphere's plasmon needs ε₁ near −3.5 and a small ε₂.", "From 4.62 eV to 6.14 eV, ε₁ is negative for one polarisation and positive for another, and that is the widest of several such stretches. But to count as hyperbolic it has to be larger in size than ε₂ in both, and no such range is 0.05 eV wide. Within that stretch it comes nearest at 5.16 eV, where ε is −2.0 + 7.8i along a, 3.0 + 6.8i along b and −2.9 + 6.3i along c.", "The remaining notes are on the crystal's structure and ground state.", "The crystal's relaxation began in space group Cm with 6 atoms in the primitive cell, and ended within 0.03 Å of the higher symmetry of space group Imm2.", "The ground state's bands, in r²SCAN+rVV10, touch or overlap only slightly, and that functional can close a real gap."]}, "run_times": {"this_property": ["r²SCAN+rVV10 single point with independent-particle optics (6 atoms, 300 k-points, 101 bands, k·p interpolation between the k-points): 2.8 min on 4 vCPUs (Intel Xeon)."]}}